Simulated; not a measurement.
{"formula": "In2Ga6Al", "space_group": "Cmmm", "property": "optical response and colour of a metal", "method": {"name": "r²SCAN", "program": "dft", "known_error": "In our tests on 21 metals, its reflectance near 633 nm missed the measured one by 4 percentage points in the median, but by 19 to 28 in copper, TiN and AuAl₂, and in an earlier test by 38 in VN."}, "notes": ["The spectrum is that of independent particles, without local fields or spin–orbit coupling. The free electrons' damping isn't calculated, but taken as 0.1 eV. The transitions between bands are smeared by 0.1 eV, and their lifetimes, which would smooth peaks and dips, are left out.", "A reflectance is a flat surface's at normal incidence, and the colour is that of its mirror reflection in daylight. They and ε are means over polarisations. The film is free-standing and has that mean ε, and the sunlight is AM1.5G. The sphere is far smaller than the wavelength, and a value for a range is a mean over photon energy.", "The lowest plasmon is taken as the first energy at which ε₁ rises through zero with an ε₂ under 2, or under 5 if that zero is sharp. The strongest peak of energy loss can lie far higher. Over 8 eV ε₁ often grazes zero, so the plasmon can be many eV wide, and another zero could have counted. Its energy hasn't been tested against measurement."], "values": {"unscreened_plasma_energy_of_free_electrons_eV": 7.45, "least_unscreened_plasma_energy_over_polarisations_eV": 6.61, "polarisation_of_plasmon_and_onset": "along c", "lowest_plasmon_eV": 12.88, "interband_onset_eV": null, "reflectance_percent": {"450 nm": 85, "550 nm": 85, "633 nm": 84, "650 nm": 84}, "permittivity_at_633_nm": {"ε1": -41, "ε2": 30}, "interband_ε2": {"0.5 eV": 150, "0.75 eV": 100, "1 eV": 87, "1.25 eV": 76, "1.5 eV": 56, "2 eV": 28, "3 eV": 9.4, "5 eV": 1.8}, "plasmonic_quality_−ε1/ε2_at_633_nm": 1.3, "colour_CIELAB": {"L*": 94, "a*": 0, "b*": 0, "C*": 0}, "sunlight_absorbed_by_an_opaque_piece_percent": 16, "daylight_through_a_10_nm_film_percent": 10, "width_of_hyperbolic_range_eV": 0.0, "absorption_of_a_small_sphere_in_water_um2_per_um3": {"400 to 700 nm": 4.5, "700 to 1350 nm": 1.4}, "mean_interband_ε2_from_800_to_2500_nm": 88}, "structure": {"cell": {"a": 6.661, "b": 16.777, "c": 3.301}, "sites": [["In", "4i", 0, 0.2216, 0], ["Ga", "4g", 0.1863, 0, 0], ["Ga", "8q", 0.2039, 0.3635, 0.5], ["Al", "2c", 0.5, 0, 0.5]], "relaxed_in": "r²SCAN", "starting_structure": "a calculated one from the Alexandria database"}, "ground_state": {"method": "r²SCAN", "program": "dft", "energy_above_hull_meV_per_atom": 119, "magnetic_order": "none"}, "notes_on_the_results": {"notes": ["The free electrons' plasma energy is 7.45 eV (6.6 along a, 7.1 along b and 8.5 along c). The plasmon is given for light polarised along c, where the crystal conducts best. With the transitions between bands, the lowest plasmon lies at 12.88 eV, where that polarisation's ε₁ rises through zero and ε₂, with the free electrons' part, is 0.12.", "For light polarised along c, the ε₂ of the transitions between bands is already over 1 at 0.3 eV, the lowest energy that is looked at, so no onset is given. A clear window, in which it stays under 1 just above the plasmon, is looked for only where the plasmon lies under 5 eV.", "At 633 nm, depending on the polarisation, it reflects 79% along a, 86% along b and 88% along c, a contrast of 10 points by the unrounded values.", "The absorption of a small sphere of it in water has no strong, clear peak between 0.5 and 5 eV, but rises to 48 μm² per μm³ by 5 eV. The sphere's plasmon needs ε₁ near −3.5 and a small ε₂."]}, "run_times": {"this_property": ["r²SCAN single point with independent-particle optics (9 atoms, 320 k-points, 160-point k-mesh for the optics, 111 bands, k·p interpolation between the k-points): 97 s on 4 vCPUs (AMD EPYC)."]}}